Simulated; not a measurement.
{"formula": "LiPb2Br6", "space_group": "Pnnm", "property": "plasma frequency and Fermi velocity", "method": {"name": "r²SCAN+rVV10", "program": "The DFT code and BoltzTraP2 26.3.1", "known_error": "In our tests on 28 metals, its plasma frequencies missed the measured ones by 13% in the median and were mostly too high, most of all in the magnets Fe and FeSn, at 1.7 and 2.6 times the measured."}, "notes": ["BoltzTraP2 interpolated the bands from 472 irreducible k-points. The sums over the Fermi surface are at 300 K, without spin–orbit coupling. The plasma frequency is Drude's, unscreened. All electrons are taken to have one mean free path λ, which isn't calculated. Correlations that make electrons heavier are left out."], "caution": "The crystal's structure or ground state is in some doubt; see the notes after the results.", "values": {"plasma_frequency_eV": 1.34, "rms_fermi_velocity_1e5_m_per_s": 1.7, "resistivity_times_mean_free_path_1e-16_ohm_m2": 51.0, "lowest_plasma_frequency_eV": 1.04, "highest_plasma_frequency_eV": 1.62, "resistivity_times_mean_free_path_along_best_axis_1e-16_ohm_m2": 32.5, "resistivity_times_mean_free_path_along_worst_axis_1e-16_ohm_m2": 90.2}, "structure": {"cell": {"a": 6.569, "b": 7.1, "c": 12.211}, "sites": [["Li", "2a", 0, 0, 0], ["Pb", "4f", 0, 0.5, 0.1724], ["Br", "4g", 0.242, 0.3125, 0], ["Br", "8h", 0.2503, 0.8375, 0.1525]], "relaxed_in": "r²SCAN+rVV10", "starting_structure": "a calculated one from the Alexandria database"}, "ground_state": {"method": "r²SCAN+rVV10", "program": "dft", "energy_above_hull_meV_per_atom": 84, "magnetic_order": "none"}, "notes_on_the_results": {"notes": ["The plasma frequency is 1.62 eV along c, 1.29 along b and 1.04 along a, with a root mean square of 1.34. On their own k-mesh, these sums have 0.75 states per eV and atom at the Fermi level.", "The resistivity times λ is 32.5 × 10⁻¹⁶ Ω m² along c, 58.8 along b and 90.2 along a, with a harmonic mean of 51.0.", "The remaining notes are on the crystal's structure and ground state.", "In our runs, under 1% of the halogen-rich crystals that began from a measured structure were metals without moments. So the real crystal may distort, split its valences or take moments, and have a gap, though HSE06 seldom opened one in such a metal's own structure."]}, "run_times": {"this_property": ["r²SCAN+rVV10 single point with band energies, 7 runs (18 atoms, 90 k-points): from 15 s (bands at 36 k-points) to 67 s (bands at 320 k-points) on 16 vCPUs (Intel Xeon), summing to 4.6 min.", "BoltzTraP2, band interpolation and Boltzmann transport, 4 runs (18 atoms, 4 bands): from 2 s (36 irreducible k-points) to 3 s (472 irreducible k-points) on 4 vCPUs (AMD EPYC), summing to 9 s.", "Together these used 74 vCPU-minutes."]}}